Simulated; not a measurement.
{"material": "Ti₃Ir on ZnO(10-10)", "family": "contacts to zinc oxide and gallium oxide", "design": {"semiconductor": "ZnO", "face": "(10-10)", "contact": "Ti3Ir"}, "name": "Ti₃Ir on ZnO(10-10)", "semiconductor": "ZnO", "semiconductor_face": "(10-10)", "contact": "Ti3Ir", "contact_structure": "relaxed from COD 1537950", "contact_space_group": "Pm-3n", "spin": "none, so any magnetic order is left out", "terminating_element": null, "segregated_element": null, "method": "Periodic cells of alternating semiconductor and contact, each with two interfaces and its own orientation of the contact, which takes the strain. The learned potential PET-MAD chose each cell's endings and arrangement. Our DFT code then relaxed all but the semiconductor's middle in r²SCAN (PAW, 480 eV). A barrier joins r²SCAN's Fermi level to the bulk's HSE06 band edges through the electrostatic potential in that middle, with spin–orbit coupling in the valence edge. It and the interface energy are means of the cell's two interfaces. The interface energy is against the bulk semiconductor and the strained contact, whose strain energy is the learned potential's, at the chemical potentials given, which are in the middle of any range that is left free, and against the pure element for any added atoms. That with no reservoir has each cell at the potentials that favour it least, of those that the two crystals allow. A relaxation has settled once its forces are under 0.12 eV/Å and the next step promises under 0.03 eV, or once they are under 0.35 eV/Å and two steps have gained under 0.03 eV.", "check_against_measurements": {"summary": "This method failed its comparison with measurements on such contacts. Against published electron barriers of 28 contacts on ZnO and β-Ga₂O₃, it was 0.57 eV off (root mean square), and 0.28 eV too low on average. The difference between two contacts was 0.75 eV off, which is worse than the 0.25 eV of predicting none, as it makes barriers vary with the metal far more than measured ones do. Compounds and interface energies are unchecked. That comparison came before the search was made to favour stoichiometric faces, and a rerun of most of its cases was still worse than predicting none. The calculated gaps of ZnO and β-Ga₂O₃ are only 2.50 and 4.19 eV, against a measured 3.35 (as quoted in Allen's thesis, University of Canterbury, 2008) and 4.88 (as quoted by Mock et al., Physical Review B 96, 245205, 2017), so hole barriers are probably too low. So these values are this method's, and aren't known to be a real contact's.", "properties": {}}, "notes": ["every interface is clean and at 0 K; the search lets the outer 3 to 4 Å of each crystal mix, which for a reactive metal can take up most or all of the contact, as that may be only 11 Å thick", "the search is short and can miss the lowest arrangement, and the barriers have no image lowering or band bending", "the k-mesh is shifted to leave out the zone's centre, so states at a band's very edge aren't sampled; a negative barrier means that the Fermi level lies in the band, and its size is rough", "VASP supplied the band edges' small steps from the k-mesh to the true extrema, and the spin–orbit shift", "in choosing the cells, any more or less O than a stoichiometric face has was priced at whichever end of the semiconductor's range of chemical potentials favours it least"], "caution": "Some of these results are doubtful; see the notes after them.", "electron_barrier_eV": -0.39, "hole_barrier_eV": 2.89, "hse06_band_gap_eV": 2.5, "interface_energy_J_per_m2": -2.82, "interface_energy_with_no_reservoir_J_per_m2": -0.82, "values_are": "means over the cells", "cells_without_a_result": 0, "barrier_standard_error_eV": 0.27, "barrier_standard_error_is": "from the 0.27 eV by which such a contact's cells usually scatter", "chemical_potentials_against_the_elements_eV": {"Zn": -1.64, "O": -1.64, "Ti": -0.41, "Ir": -1.24}, "cells": [{"contact_face": "(100)", "contact_strains_percent": [4.6, -2.8], "area_angstrom2": 50.8, "formula": "Ir12O53Ti39Zn46", "electron_barrier_eV": -0.39, "hole_barrier_eV": 2.89, "interface_energy_J_per_m2": -2.82, "k_mesh": [6, 4, 1], "largest_force_eV_per_angstrom": 0.099, "relaxation_settled": true, "thickest_mixed_layer_angstrom": 2.0, "contact_atoms": 51, "contact_atoms_over_3.6_angstrom_from_the_semiconductors": 28, "structure_from_the_learned_potential": {"lattice_angstrom": [[0.0, 5.226, 0.0], [-9.716, 0.0, 0.0], [3.664, -1.44, 38.502]], "species": ["Ti", "Ti", "Ir", "Ir", "Ti", "Ti", "Ti", "Ti", "O", "O", "O", "Ti", "Ti", "O", "Zn", "Zn", "O", "Zn", "O", "Zn", "O", "O", "O", "O", "Zn", "Zn", "Zn", "O", "O", "O", "Zn", "Zn", "Zn", "Zn", "O", "Zn", "O", "Zn", "O", "Zn", "O", "Zn", "O", "Zn", "O", "Zn", "O", "Zn", "O", "Zn", "O", "Zn", "O", "Zn", "O", "Zn", "O", "Zn", "O", "Zn", "O", "Zn", "O", "Zn", "O", "Zn", "O", "Zn", "O", "Zn", "O", "Zn", "O", "Zn", "O", "Zn", "O", "Zn", "O", "Zn", "O", "Zn", "Zn", "Zn", "O", "O", "O", "Zn", "O", "O", "Zn", "Zn", "O", "O", "Zn", "Zn", "Zn", "O", "O", "O", "Zn", "Zn", "O", "Ti", "Zn", "O", "Ti", "O", "Ti", "O", "O", "O", "Ti", "Ti", "Ir", "Ir", "Ti", "Ti", "Ti", "Ti", "Ti", "Ti", "Ir", "Ir", "Ti", "Ti", "Ti", "Ti", "Ir", "Ir", "Ti", "Ti", "Ti", "Ti", "Ti", "Ti", "Ti", "Ti", "Ir", "Ir", "Ti", "Ti", "Ti", "Ti", "Ir", "Ir", "Ti", "Ti", "Ti", "Ti"], "cartesian_positions_angstrom": [[-0.971, 0.434, -13.432], [-5.886, 0.435, -13.259], [-8.304, 0.441, -12.689], [-3.392, 0.271, -12.536], [-2.172, 2.93, -12.237], [-9.494, 3.051, -12.257], [-7.112, 3.067, -12.207], [-4.6, 3.045, -12.159], [-0.836, 1.446, -11.662], [-5.872, 1.6, -11.602], [-1.097, 3.635, -10.593], [-1.64, 0.184, -10.444], [-4.802, 0.443, -10.401], [-7.997, 3.093, -10.363], [-8.03, 5.212, -10.243], [-3.741, 2.972, -9.517], [-3.166, 0.421, -9.319], [-6.296, 2.681, -9.328], [-0.034, 0.612, -9.291], [-9.608, 2.587, -9.289], [-6.388, 0.579, -9.257], [-3.249, 3.195, -7.6], [-0.001, 3.224, -7.484], [-6.489, 3.215, -7.467], [-0.005, 5.197, -7.396], [-3.226, 5.165, -7.368], [-6.466, 5.188, -7.368], [-8.098, 0.615, -6.533], [-1.623, 0.617, -6.524], [-4.835, 0.614, -6.521], [-1.655, 2.594, -6.574], [-4.836, 2.589, -6.545], [-8.102, 2.59, -6.508], [-4.858, -0.007, -4.624], [-4.855, 3.24, -4.705], [-1.618, -0.009, -4.629], [-1.624, 3.236, -4.72], [-8.098, -0.002, -4.632], [-8.098, 3.248, -4.68], [-6.478, 2.62, -3.74], [-6.478, 0.64, -3.74], [-3.239, 2.62, -3.74], [-3.239, 0.64, -3.74], [0.0, 2.62, -3.74], [0.0, 0.64, -3.74], [-3.239, 0.008, -1.87], [-3.239, 3.253, -1.87], [0.0, 0.008, -1.87], [0.0, 3.253, -1.87], [-6.478, 0.008, -1.87], [-6.478, 3.253, -1.87], [-4.858, 2.62, -0.935], [-4.858, 0.64, -0.935], [-1.619, 2.62, -0.935], [-1.619, 0.64, -0.935], [-8.097, 2.62, -0.935], [-8.097, 0.64, -0.935], [-1.619, 0.008, 0.935], [-1.619, 3.253, 0.935], [-8.097, 0.008, 0.935], [-8.097, 3.253, 0.935], [-4.858, 0.008, 0.935], [-4.858, 3.253, 0.935], [-3.239, 2.62, 1.87], [-3.239, 0.64, 1.87], [0.0, 2.62, 1.87], [0.0, 0.64, 1.87], [-6.478, 2.62, 1.87], [-6.478, 0.64, 1.87], [0.0, 0.008, 3.74], [0.0, 3.253, 3.74], [-6.478, 0.008, 3.74], [-6.478, 3.253, 3.74], [-3.239, 0.008, 3.74], [-3.239, 3.253, 3.74], [-1.621, 2.621, 4.673], [-1.619, 0.634, 4.702], [-8.106, 2.604, 4.633], [-8.102, 0.626, 4.701], [-4.85, 2.612, 4.614], [-4.853, 0.643, 4.659], [-4.819, 5.211, 6.479], [-1.615, 5.197, 6.53], [-8.134, 5.206, 6.55], [-4.805, 3.243, 6.507], [-8.15, 3.222, 6.546], [-1.632, 3.215, 6.604], [-6.472, 2.601, 7.241], [-6.456, 0.595, 7.376], [-3.225, 0.626, 7.5], [-0.01, 2.544, 7.488], [-3.258, 2.607, 7.496], [-0.03, 0.565, 7.554], [-6.262, 2.746, 9.207], [-6.098, 0.55, 9.264], [-3.5, 0.057, 9.314], [-0.08, 5.083, 9.37], [-0.025, 3.092, 9.44], [-3.369, 3.186, 9.501], [-8.009, 0.599, 10.043], [-1.666, 2.348, 10.26], [-8.069, 2.583, 10.317], [-1.788, 0.367, 10.376], [-5.061, 3.359, 10.47], [-4.86, 0.972, 11.456], [-6.81, 3.656, 11.499], [-7.806, 5.148, 11.812], [-9.571, 4.529, 12.155], [-2.074, 4.651, 12.155], [-1.661, 2.81, 12.186], [-4.165, 4.257, 12.19], [-8.671, 1.694, 12.538], [-0.053, 2.954, 13.495], [-4.61, 2.784, 13.626], [-6.867, 1.403, 13.806], [-2.291, 1.543, 13.891], [-9.567, 0.344, 13.88], [-4.566, 0.155, 13.902], [-7.08, 4.241, 14.871], [-2.186, 4.296, 15.063], [-0.979, 1.698, 16.245], [-5.846, 1.639, 16.211], [-9.464, 4.246, 16.2], [-4.646, 4.209, 16.239], [-3.418, 1.671, 16.267], [-8.255, 1.653, 16.207], [-2.189, 4.282, 17.518], [-7.052, 4.257, 17.462], [-2.185, 1.646, 18.727], [-7.056, 1.64, 18.71], [-9.466, 2.958, 18.708], [-4.641, 2.952, 18.725], [-9.464, 0.342, 18.718], [-4.643, 0.336, 18.738], [-2.187, 4.255, 19.963], [-7.06, 4.254, 19.97], [-0.971, 1.64, 21.217], [-5.846, 1.65, 21.205], [-9.484, 4.25, 21.236], [-4.614, 4.257, 21.224], [-3.399, 1.654, 21.191], [-8.271, 1.641, 21.225], [-2.174, 4.26, 22.486], [-7.064, 4.263, 22.455], [-2.182, 1.64, 23.75], [-7.049, 1.629, 23.744], [-9.49, 2.897, 23.697], [-4.602, 2.934, 23.668], [-9.499, 0.329, 23.716], [-4.6, 0.398, 23.622]]}, "structure_relaxed_in_r2scan": {"lattice_angstrom": [[0.0, 5.226, 0.0], [-9.716, 0.0, 0.0], [3.675, -1.486, 38.438]], "species": ["Ti", "Ti", "Ir", "Ir", "Ti", "Ti", "Ti", "Ti", "O", "O", "O", "Ti", "Ti", "O", "Zn", "Zn", "O", "Zn", "O", "Zn", "O", "O", "O", "O", "Zn", "Zn", "Zn", "O", "O", "O", "Zn", "Zn", "Zn", "Zn", "O", "Zn", "O", "Zn", "O", "Zn", "O", "Zn", "O", "Zn", "O", "Zn", "O", "Zn", "O", "Zn", "O", "Zn", "O", "Zn", "O", "Zn", "O", "Zn", "O", "Zn", "O", "Zn", "O", "Zn", "O", "Zn", "O", "Zn", "O", "Zn", "O", "Zn", "O", "Zn", "O", "Zn", "O", "Zn", "O", "Zn", "O", "Zn", "Zn", "Zn", "O", "O", "O", "Zn", "O", "O", "Zn", "Zn", "O", "O", "Zn", "Zn", "Zn", "O", "O", "O", "Zn", "Zn", "O", "Ti", "Zn", "O", "Ti", "O", "Ti", "O", "O", "O", "Ti", "Ti", "Ir", "Ir", "Ti", "Ti", "Ti", "Ti", "Ti", "Ti", "Ir", "Ir", "Ti", "Ti", "Ti", "Ti", "Ir", "Ir", "Ti", "Ti", "Ti", "Ti", "Ti", "Ti", "Ti", "Ti", "Ir", "Ir", "Ti", "Ti", "Ti", "Ti", "Ir", "Ir", "Ti", "Ti", "Ti", "Ti"], "cartesian_positions_angstrom": [[-0.974, 0.361, -13.419], [-5.914, 0.488, -13.297], [-8.318, 0.428, -12.615], [-3.379, 0.179, -12.44], [-2.159, 2.874, -12.224], [-9.488, 3.068, -12.196], [-7.089, 3.147, -12.264], [-4.597, 3.044, -12.121], [-0.762, 1.396, -11.682], [-5.95, 1.61, -11.643], [-1.13, 3.575, -10.544], [-1.666, 0.139, -10.471], [-4.815, 0.507, -10.439], [-8.042, 3.114, -10.378], [-8.027, 5.211, -10.182], [-3.711, 3.033, -9.546], [-3.186, 0.334, -9.314], [-6.254, 2.799, -9.423], [-0.05, 0.608, -9.285], [-9.598, 2.565, -9.279], [-6.406, 0.673, -9.249], [-3.244, 3.193, -7.609], [0.003, 3.225, -7.477], [-6.488, 3.248, -7.504], [-0.008, 5.199, -7.41], [-3.228, 5.174, -7.372], [-6.461, 5.224, -7.4], [-8.099, 0.626, -6.53], [-1.622, 0.618, -6.515], [-4.833, 0.629, -6.516], [-1.654, 2.592, -6.579], [-4.848, 2.607, -6.571], [-8.078, 2.602, -6.53], [-4.858, -0.006, -4.637], [-4.855, 3.24, -4.708], [-1.618, -0.01, -4.635], [-1.625, 3.236, -4.713], [-8.098, 0.0, -4.646], [-8.096, 3.248, -4.681], [-6.478, 2.62, -3.74], [-6.478, 0.64, -3.74], [-3.239, 2.62, -3.74], [-3.239, 0.64, -3.74], [0.0, 2.62, -3.74], [0.0, 0.64, -3.74], [-3.239, 0.008, -1.87], [-3.239, 3.253, -1.87], [0.0, 0.008, -1.87], [0.0, 3.253, -1.87], [-6.478, 0.008, -1.87], [-6.478, 3.253, -1.87], [-4.858, 2.62, -0.935], [-4.858, 0.64, -0.935], [-1.619, 2.62, -0.935], [-1.619, 0.64, -0.935], [-8.097, 2.62, -0.935], [-8.097, 0.64, -0.935], [-1.619, 0.008, 0.935], [-1.619, 3.253, 0.935], [-8.097, 0.008, 0.935], [-8.097, 3.253, 0.935], [-4.858, 0.008, 0.935], [-4.858, 3.253, 0.935], [-3.239, 2.62, 1.87], [-3.239, 0.64, 1.87], [0.0, 2.62, 1.87], [0.0, 0.64, 1.87], [-6.478, 2.62, 1.87], [-6.478, 0.64, 1.87], [0.0, 0.008, 3.74], [0.0, 3.253, 3.74], [-6.478, 0.008, 3.74], [-6.478, 3.253, 3.74], [-3.239, 0.008, 3.74], [-3.239, 3.253, 3.74], [-1.622, 2.626, 4.687], [-1.623, 0.64, 4.698], [-8.108, 2.607, 4.645], [-8.102, 0.629, 4.702], [-4.848, 2.613, 4.621], [-4.854, 0.645, 4.654], [-4.834, 5.23, 6.491], [-1.656, 5.22, 6.546], [-8.144, 5.222, 6.573], [-4.821, 3.262, 6.493], [-8.169, 3.238, 6.544], [-1.656, 3.237, 6.6], [-6.484, 2.618, 7.246], [-6.465, 0.613, 7.391], [-3.256, 0.656, 7.529], [-0.034, 2.571, 7.499], [-3.285, 2.639, 7.519], [-0.059, 0.593, 7.54], [-6.285, 2.777, 9.192], [-6.096, 0.617, 9.298], [-3.541, 0.12, 9.377], [-0.159, 5.135, 9.366], [-0.082, 3.149, 9.43], [-3.419, 3.242, 9.475], [-8.066, 0.672, 9.994], [-1.732, 2.399, 10.267], [-8.118, 2.636, 10.298], [-1.833, 0.419, 10.404], [-5.092, 3.365, 10.489], [-5.088, 0.991, 11.586], [-6.871, 3.715, 11.429], [-7.865, 5.206, 11.744], [-9.575, 4.558, 12.23], [-2.111, 4.704, 12.232], [-1.734, 2.869, 12.157], [-4.183, 4.287, 12.152], [-8.704, 1.743, 12.515], [-0.136, 2.916, 13.449], [-4.468, 2.813, 13.613], [-6.8, 1.272, 13.813], [-2.217, 1.523, 13.989], [-9.509, 0.335, 13.965], [-4.578, 0.139, 13.967], [-7.031, 4.13, 14.829], [-2.182, 4.351, 15.059], [-0.865, 1.747, 16.305], [-5.778, 1.588, 16.218], [-9.379, 4.216, 16.207], [-4.559, 4.168, 16.278], [-3.356, 1.703, 16.307], [-8.159, 1.582, 16.25], [-2.038, 4.319, 17.549], [-6.937, 4.171, 17.439], [-2.09, 1.619, 18.746], [-6.974, 1.586, 18.727], [-9.365, 2.917, 18.793], [-4.505, 2.909, 18.733], [-9.336, 0.292, 18.737], [-4.558, 0.293, 18.708], [-2.085, 4.208, 19.977], [-6.913, 4.207, 19.966], [-0.932, 1.598, 21.234], [-5.798, 1.617, 21.142], [-9.442, 4.203, 21.246], [-4.576, 4.22, 21.198], [-3.366, 1.629, 21.203], [-8.237, 1.599, 21.29], [-2.19, 4.228, 22.482], [-7.141, 4.222, 22.458], [-2.205, 1.589, 23.726], [-7.049, 1.567, 23.719], [-9.536, 2.826, 23.72], [-4.61, 2.919, 23.662], [-9.5, 0.241, 23.724], [-4.661, 0.344, 23.556]]}}], "notes_on_the_results": {"notes": ["in cell 1 one or more of the contact's atoms have at least four O neighbours, as in their oxide, which the mixed layer's thickness can miss; the barrier is that of this reacted interface", "in cell 1 the two interfaces together hold much more O than the semiconductor's formula gives, as the search could add and remove atoms; a real contact with less O to draw on could have another barrier", "at electron barriers under 0.37 eV the Fermi level is inside r²SCAN's own conduction band, whose electrons may hold the barrier up", "in its cell the two crystals have mixed, so the interface isn't abrupt: the barrier there is that of the mixed layer found, and not of the contact's own crystal and face, and the interface energy includes the heat of that reaction, as far as this thin cell and short search let it go", "the search could add or remove atoms at the chemical potentials given, as if from a reservoir, and the interface energy includes what that gained; had the two crystals been their only source, with pure elements left over, the same cells would give −0.82 J/m², or less if those elements reacted in turn"]}, "run_times": ["structure search with the learned potential PET-MAD (150 atoms): 869 s on 16 vCPUs (AMD EPYC).", "r²SCAN relaxation in our DFT code (150 atoms): 988 s on 16 vCPUs (Intel Xeon).", "r²SCAN single point in our DFT code (150 atoms): 988 s on 16 vCPUs (AMD EPYC)."]}